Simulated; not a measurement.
{"formula": "LiNd2IrO6", "space_group": "P2_1/c", "property": "electronic permittivity and Born charges", "method": {"name": "HSE06 perturbation theory, with the ions held, on the structure from r²SCAN, in its magnetic order and averaged over that order's domains", "program": "our DFT code", "known_error": "In our tests of HSE06 on 15 magnetic insulators, beside four in which it gave no value or didn't finish, the electronic permittivity was typically 6% from the measured one, and no crystal's mean error was much over 10%, except in two compounds of Eu, whose values were 20 and 51% too high, but no tested crystal had 4f in the core or had a moment on a 4d or 5d metal."}, "notes": ["The indices and the reflectance, at normal incidence, hold well below the gap and above the vibrations, and the polarisability is by Clausius and Mossotti's relation. A single permittivity is a mean over directions, and the single index and the reflectance follow from the mean electronic permittivity. The principal indices are listed lowest first, and the birefringence is their spread.", "Tensors have x along a and y in the plane of a and b, and a Born tensor is that of the atom at its site's listed position, with a row for each direction of the field. An element's sites are numbered in the structure's order.", "The structure's stability wasn't tested in HSE06.", "The values leave out spin–orbit coupling.", "The remaining notes are on the crystal's structure and ground state.", "Nd is calculated as trivalent, with its 4f electrons held in the core, so their moment and levels are left out. Its PAW file is pslibrary's, regenerated with an added f projector that was set by agreement with VASP.", "The ground state's values with spin–orbit coupling are our DFT code's without it, plus the changes that VASP finds in r²SCAN, since our DFT code can't add it with our PAW files that hold 4f electrons in the core.", "The magnetic orders were compared without spin–orbit coupling, which is strong on Ir, and can change which is lowest.", "r²SCAN can choose the wrong magnetic order, or give one to a crystal that really has none."], "caution": "Some of these results are doubtful; see the notes after them.", "structure": {"cell": {"a": 5.4, "b": 5.726, "c": 9.342, "beta": 123.53}, "sites": [["Li", "2a", 0, 0, 0], ["Nd", "4e", 0.2296, 0.0693, 0.7457], ["Ir", "2d", 0.5, 0, 0.5], ["O", "4e", 0.1523, 0.1906, 0.4515], ["O", "4e", 0.2747, 0.7162, 0.4527], ["O", "4e", 0.3421, 0.0261, 0.2514]], "relaxed_in": "r²SCAN", "starting_structure": "a measured one from the Crystallography Open Database"}, "values": {"electronic_permittivity": 5.2, "refractive_index": 2.28, "principal_refractive_indices": [2.2, 2.302, 2.336], "birefringence": 0.135, "reflectance_below_the_gap": 0.152, "electronic_polarisability_Å3_per_formula_unit": 16.8, "electronic_permittivity_tensor": [[5.1, 0, 0.23], [0, 5.46, 0], [0.23, 0, 5.04]], "born_charges_e": [{"site": "Li", "mean": 1.51, "tensor": [[1.44, 0.1, -0.18], [-0.22, 1.6, 0.05], [0.24, 0.03, 1.48]]}, {"site": "Nd", "mean": 4.07, "tensor": [[4.19, 0.1, 0.3], [0.42, 4.15, 0.37], [-0.12, 0.56, 3.86]]}, {"site": "Ir", "mean": 4.74, "tensor": [[4.57, 0.84, 0.12], [1.33, 5.24, 0.21], [0.71, 0.4, 4.42]]}, {"site": "O1", "mean": -2.34, "tensor": [[-2.9, 0.24, -0.33], [0.15, -2.1, 0.19], [-0.41, 0.08, -2.02]]}, {"site": "O2", "mean": -2.52, "tensor": [[-2.12, -0.7, -0.5], [-0.64, -3.41, -0.62], [-0.43, -0.52, -2.02]]}, {"site": "O3", "mean": -2.33, "tensor": [[-2.18, 0.2, 0.56], [0.25, -2.06, 0.24], [0.48, 0.3, -2.77]]}]}, "ground_state": {"method": "r²SCAN", "program": "our DFT code", "energy_above_hull_meV_per_atom": 0, "magnetic_order_without_4f_moments": "antiferromagnetic"}, "notes_on_the_results": {"notes": ["Where the gap without exact exchange is narrow or closed, as it is here, HSE06's electronic permittivity can be far off.", "The remaining notes are on the crystal's structure and ground state.", "The ground state's band edges weren't searched for again with spin–orbit coupling, so its gap with that may be too wide.", "Without a U, the gap in r²SCAN of a compound with moments on an open d shell can be several times too narrow.", "By the formula's charges, its Ir has four 5d electrons, and in an octahedron spin–orbit coupling usually leaves such an ion with no moment (J = 0). So the real crystal may well have no moments on Ir, and no order of them. In our tests K₂OsBr₆ and Ba₂YIrO₆ kept their moments even with the coupling, though both are really non-magnetic (Warzanowski et al., doi:10.1103/PhysRevB.108.125120, 2023; and Hammerath et al., arXiv:1707.06027, 2017)."]}, "run_times": {"this_property": ["Our DFT code, HSE06 single point (40 atoms, 16 k-points, spin-polarised): 26 min on 16 vCPUs (AMD EPYC).", "Our DFT code, HSE06 DFPT permittivity and Born charges with their ground state (40 atoms, 16 k-points, spin-polarised): 83 min on 32 vCPUs (AMD EPYC).", "Together these used 51 vCPU-hours."]}}